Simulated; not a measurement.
{"formula": "BaYCuSe3", "space_group": "Cmcm", "property": "point defect", "of": {"defect": "La on Ba's site"}, "method": {"name": "DD-RSH-CAM supercell at one k-point, with the atoms held where r²SCAN+rVV10 left them after a search in PBEsol, and corrected for its size", "program": "VASP 6.6.1, with our DFT code for the band gap and the permittivities, and pydefect 0.10.1 for the correction", "known_error": "Seventeen donors' levels were 0.19 eV from measured ones on average, but the six deeper than 0.1 eV were 0.4 off and the worst 1.7."}, "notes": ["Charges from +1 to −1 were calculated, in a supercell of 60 atoms whose images lie 10.6 Å apart. There, at one mean-value k-point, away from Γ, VASP relaxed ten defect structures with PBEsol, and then, with r²SCAN+rVV10, the best at each charge that the defect held. A relaxation stops, often at its first step in the second functional, once it is predicted to gain under 4 meV more in the first or 8 meV in the second, and that gain is counted. One that runs out of steps may have up to 50 meV left. The size correction (after Kumagai and Oba) uses a static permittivity of 12.4 to 15.9 by axis.", "VASP then ran DD-RSH-CAM on two of the defect's structures and on the perfect cell, with the atoms held. Those are the states that were stable in r²SCAN or might become so, with any other spin that lay lowest in PBEsol but that neither of the two could hold, and the hybrid hasn't tested any other charge. The valence-band top is the perfect cell's highest level, moved by r²SCAN's step from its k-point to the true top, and the gap of 2.2 eV is DD-RSH-CAM's by our DFT code. DD-RSH-CAM's share of exact exchange falls from 100% at short range to 15% at long range, which is the inverse of the crystal's electronic permittivity, and is half way between at 0.4 Å. In our tests DD-RSH-CAM gives Cu₂O its measured gap, but makes those of CuCl, CuBr and CuI 0.5 to 0.8 eV too wide.", "Only the nearest neighbours are listed, so longer bonds may be left out.", "A shallow level's depth isn't the hybrid's own, since the model takes its mass and permittivity from the study in r²SCAN.", "The remaining notes are on the crystal's structure and ground state.", "r²SCAN+rVV10 puts Cu's and Ag's filled d levels too high, so such a compound's gap is typically 0.6 to 1.1 eV too narrow, and can close."], "caution": "Some of these results are doubtful; see the notes after them.", "values": {"host_band_gap_eV": 2.17, "stable_charges": [1, 0], "further_charges_may_be_stable": true, "transition_levels": [{"charges": "+1/0", "above_valence_band_eV": 2.13, "below_conduction_band_eV": 0.04, "kind": "shallow donor"}]}, "structure": {"cell": {"a": 4.148, "b": 13.908, "c": 10.591}, "sites": [["Ba", "4c", 0, 0.2538, 0.25], ["Y", "4a", 0, 0, 0], ["Cu", "4c", 0, 0.533, 0.25], ["Se", "4c", 0, 0.9321, 0.25], ["Se", "8f", 0, 0.3648, 0.5616]], "relaxed_in": "r²SCAN+rVV10", "starting_structure": "a calculated one from the Materials Project"}, "ground_state": {"method": "r²SCAN+rVV10", "program": "our DFT code", "energy_above_hull_meV_per_atom": 0, "magnetic_order": "none"}, "notes_on_the_results": {"notes": ["As the Fermi level rises through the gap, the defect's charge goes from +1 to 0. (+1/0) is shallow: no deeper state of its electron was found, and a hydrogen-like model with a calculated band mass of 0.57 free-electron masses binds it by roughly 0.038 eV. No negative state was found to be stable in the gap.", "Counting from the valence-band top, the study from r²SCAN+rVV10's energies, in HSE06's gap of 1.8 eV, has (+1/0) shallow, about 0.038 eV from the conduction-band bottom by a hydrogen-like model.", "At a charge of +1, it has 8 Se at 3.14 to 3.64 Å and 3 Cu at 3.59 to 3.89 Å, where Ba had 8 Se at 3.23 to 3.64 Å and 3 Cu at 3.71 to 3.88 Å.", "Where La has a partly filled d or f shell, its levels are less sure, since its structures and spins come from semilocal functionals, and a hybrid too can misplace such a shell. At a charge of −1 the extra electrons spread widely from each of the search's usual starting structures that settled in PBEsol, whose conduction band lies too low. So four distorted starting structures were relaxed again at a k-point where that band lies 0.48 eV higher. None gave a settled structure with those electrons localised in the gap. A DX centre isn't ruled out."]}, "run_times": {"this_property": ["Our DFT code, r²SCAN DFPT permittivity and Born charges with their ground state (12 atoms, 96 k-points, further k-points of its own for the field's response): 43 s on 16 vCPUs (AMD EPYC).", "Our DFT code, RPA@r²SCAN dielectric matrix at one q-point with its ground state (12 atoms, 3 k-points, 1,274 empty bands, 150 eV screening cutoff): 39 s on 16 vCPUs (AMD EPYC).", "Our DFT code, DD-RSH-CAM single point (12 atoms, 81 k-points): 3.8 min on 16 vCPUs (AMD EPYC).", "Our DFT code, DD-RSH-CAM's screened stand-in single point with band energies (12 atoms, 81 k-points, bands at 2 k-points): 3.6 min on 16 vCPUs (AMD EPYC).", "Our DFT code, r²SCAN single point, 2 runs (12 atoms): 16 s (144 k-points) and 19 s (48 k-points) on 4 vCPUs (AMD EPYC).", "Our DFT code, r²SCAN single point with band energies, 2 runs (12 atoms, 48 k-points): 17 s (bands at 8 k-points) and 29 s (bands at 52 k-points) on 4 vCPUs (AMD EPYC).", "Our DFT code, HSE06 single point with band energies (12 atoms, 81 k-points, bands at 2 k-points): 4.0 min on 16 vCPUs (AMD EPYC).", "Our DFT code, r²SCAN single point with band energies (12 atoms, 96 k-points, bands at 4 k-points): 18 s on 4 vCPUs (AMD EPYC).", "Our DFT code, r²SCAN DFPT Γ-point phonons, permittivity and Born charges with their ground state (12 atoms, 96 k-points, further k-points of its own for the field's response): 79 s on 16 vCPUs (AMD EPYC).", "pydefect, finite-size charge corrections, 10 runs: 3 s each on 4 vCPUs (AMD EPYC), summing to 30 s.", "Its runs, timed or not, include those on the perfect crystal, and the semilocal search for the defect's structures."]}}